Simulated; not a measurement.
{"property": "hyperfine couplings of a paramagnetic defect, as ESR and ENDOR would see them", "host": "monoclinic HfO₂", "formula": "HfO2", "defect": "Sr on a site of Hf next to a vacancy of O", "symbol": "Sr_Hf–v_O", "charge": -1, "spin_S": "1/2", "lies_on": "site 2 of O's 2 kinds (3 Hf at a mean 2.08 Å in the crystal)", "method": "Every coupling is calculated by DFT, and not measured, in the plane-wave PAW program VASP 6.6.1 (a patched build), with the tensors as in Szász, Hornos, Marsman and Gali (Phys. Rev. B 88, 075202). Each is under its method's name: the screened hybrid HSE06; DD-PBE0, an unscreened hybrid with a share of 1/ε∞ = 0.22 of exact exchange (with ε∞ from r²SCAN in our DFT code); the meta-GGA r²SCAN; or the GGA PBEsol. With less exact exchange a trapped carrier tends to spread further. The cell has 144 sites, on r²SCAN's lattice from our DFT code, with the Γ point alone, a cutoff of 400 eV and the PAW files Hf_sv, O and Sr_sv_GW. The starting structure and the spin came from an earlier search over sites, shapes and spins, in r²SCAN and HSE06 in our DFT code. HSE06 relaxed it at that spin, aiming at forces under 0.05 eV/Å. Each method was then made self-consistent at that one structure and spin, from HSE06's orbitals. The contact term includes VASP's perturbative term for the core's polarisation at O, which VASP finds with a GGA's potential in every method. It leaves out the frozen core's polarisation at Hf and Sr. No quadrupole coupling is given for Hf, as the field gradient there depends too much on the PAW file or on spin–orbit coupling. The calculation is scalar-relativistic, with no spin–orbit coupling, and so has no g shift and no orbital term. It has no vibrations either. Nuclear spins, moments and abundances are from EasySpin's table, after Stone (IAEA INDC(NDS)-0658 and 0650).", "lab_check": "Couplings of a host's own d metal, or of a guest like it, with spin in its d shell are hardly checked, and may be as poor as those of other transition metals. For transition-metal guests' own nuclei, the method missed its check against 28 measured couplings: HSE06's median error in a coupling's size was 39%, with 8 within 30%. DD-PBE0's was 39%, r²SCAN's 51% and PBEsol's 48%. Even the 16 d³ and d⁵ ions of V to Fe, which have little orbital moment, were all too small in size in HSE06, by 30 to 57%. The 5 d⁷ and d⁸ ions of Co, Ni and Cu, whose orbital term is left out, were all too large, by 15 to 216%. For nuclei other than transition-metal guests' own, the method passed its check against 73 measured couplings of 45 centres: HSE06's median error in a coupling's size was 7%, with 65 within 30%. DD-PBE0's was 7%, r²SCAN's 10% and PBEsol's 19%. HSE06's median error in 16 measured quadrupole couplings' sizes was 8%, and 58 of 71 centres had the point group of their source's model. Signs weren't checked, and many of the measured values were read from abstracts or from others' tables. Another 8 measured centres have no finished calculation.", "known_error": "In tests in HSE06 on a few centres, the largest coupling of the atom with the most spin changed by up to 7% in a cell twice as large (5 centres, in SiC, AlN, Si₃N₄ and HfO₂), by up to 3% with a higher cutoff and finer grids (9 centres), and by under 1% when relaxed further (10). In the first two of those tests, weaker couplings changed by up to 11% and 6%. All of those were at the Γ point. For five more centres in smaller cells of InGaZnO₄, In₂O₃ and ZnO, three of them at a mean-value point, the higher cutoff and finer grids changed none by over 4%. In narrower gaps the spin reaches further, and the errors are larger: for Se⁺ in Si, in PBEsol, 512 sites on a mesh changed the nearest Si's coupling by about 20%, and a weaker one by over a factor of two. Each PAW file was tested on a few small radicals or free ions, against all-electron X2C in PySCF in the same functional, with the coupling's operator by our own code. Each isotope below has VASP's error in a for the worst test with s-like spin, and for the worst with pure p or d spin, whose a comes from polarisation alone, where there was such a test. Those errors are percentages of the all-electron HSE06 value, and a positive one lies on the side away from zero. With p or d spin, much of r²SCAN's and PBEsol's difference from HSE06 in a is this error in the core's treatment, so b and the atoms' spins compare the functionals more fairly. The field gradients weren't tested in that way. Quadrupole couplings of B, Zn, Ga, Ge and In may be somewhat off. Searching 61 defects again, with three times the random moves, found a lower state at 7 of their 183 stable charges (4%).", "definitions": "Couplings are for H = S·A·I, with the state's whole spin S, and include the sign of the isotope's magnetic moment. The isotropic part a is the contact term. The axial part b is half of the dipolar principal value of largest size, so an axial tensor has a + 2b along its axis and a − b across it. At g = 2, 28.0 MHz splits a line by 1 mT. Vzz is the electric field gradient's principal value of largest size, and η is |Vxx − Vyy|/|Vzz|. In the methods other than HSE06, b and Vzz are from the principal values whose axes lie nearest to HSE06's. An atom's spin is the net spin, in electrons, of all the space that is nearer to it than to any other atom, so a vacancy's is shared among its neighbours. The parts by angular momentum are those within its PAW sphere, which misses much of a diffuse orbital and can take in some of a neighbour's. Places are in Å from the defect's middle. They and the axes are in the Cartesian frame of the primitive cell below. A small v is a vacancy.", "notes": ["Spin lies in the d shell of Hf. Except in high-spin d⁵ and octahedral d³, the missing orbital term can change its couplings by up to a factor of three, or even their sign."], "structure_in_HSE06": {"in_words": "One Sr lies on a 7-fold site of Hf, with 6 O at 2.27 to 2.54 Å. A 3-fold site of O is empty, 1.81 Å from the Sr.", "atoms_as_element_x_y_z_spin": ["Sr -0.77 0.44 -0.16 0.16", "Hf 2.01 -2.02 -0.54 0.28", "Hf 1.56 0.24 2.17 0.22", "O 0.27 2.33 -0.88 0.01", "O -1.76 -1.00 -1.68 0.00", "O -0.12 1.28 1.97 0.01", "O -2.17 -1.06 1.14 0.00", "O 3.01 -0.93 1.07 0.09", "O -2.14 1.74 -1.85 0.00", "O -2.60 1.80 0.97 0.00", "O 1.12 -1.18 -2.28 0.04", "O 0.19 -2.95 -0.75 0.03", "O 0.36 -1.34 2.72 0.04", "O 2.59 1.75 0.88 0.03"]}, "spin_on_all_atoms_by_element": {"HSE06": {"Hf": 0.53, "O": 0.31, "Sr": 0.16}, "DD-PBE0": {"Hf": 0.52, "O": 0.31, "Sr": 0.16}, "r²SCAN": {"Hf": 0.53, "O": 0.31, "Sr": 0.16}, "PBEsol": {"Hf": 0.52, "O": 0.32, "Sr": 0.15}}, "isotopes": {"⁸⁷Sr": {"I": "9/2", "γ/2π_MHz/T": -1.851, "Q_barn": 0.305, "natural_abundance_percent": 7.0, "tests_on_radicals": {"with s-like spin": {"all_electron_a_in_HSE06_MHz": -405, "VASP's_error_percent": {"HSE06": -2, "r²SCAN": 24, "PBEsol": -1}}, "VASP's_error_in_b_in_HSE06_percent": 8}}, "¹⁷⁷Hf": {"I": "7/2", "γ/2π_MHz/T": 1.728, "Q_barn": 3.37, "natural_abundance_percent": 18.6, "tests_on_radicals": {"with pure d spin": "none", "with s-like spin": {"all_electron_a_in_HSE06_MHz": 511, "VASP's_error_percent": {"HSE06": 10, "r²SCAN": 10, "PBEsol": 12}}, "VASP's_error_in_b_in_HSE06_percent": -7}}, "¹⁷O": {"I": "5/2", "γ/2π_MHz/T": -5.774, "Q_barn": -0.0256, "natural_abundance_percent": 0.038, "tests_on_radicals": {"with s-like spin": {"all_electron_a_in_HSE06_MHz": -275, "VASP's_error_percent": {"HSE06": 3, "r²SCAN": 15, "PBEsol": 6}}, "with pure p spin": {"all_electron_a_in_HSE06_MHz": -58.8, "VASP's_error_percent": {"HSE06": 5, "r²SCAN": 69, "PBEsol": 19}}, "VASP's_error_in_b_in_HSE06_percent": 2}}}, "about_the_shells": "No symmetry was imposed on the runs. The approximate point group has those of the crystal's operations that keep the nearby atoms within 0.07 Å (0.2 Å in a flexible network, if its bonds match), and the main spins and their couplings within 15%, in HSE06 or on a mesh if one was run. Spins and tensors are averaged over it, since the supercell and its k-point often have less symmetry than the defect. Where they split like nuclei by more than that, the group found is too low. A shell is the nuclei of one element that lie about as far from the defect's middle and whose principal values match within about 5% of the largest, by symmetry or by chance. Its values are their mean, and its place, neighbours and axis are those of one of them. Only the defect's own atoms, those with the most spin and the most strongly coupled are given, and none that lies nearly as close to the defect's image in the next cell. The values are for one frozen structure, whose spin can be gathered on fewer atoms than ESR finds. A real centre that hops or tunnels between like distortions shows their average, and one on another of the host's sites may differ.", "approximate_point_group": "C1", "shells": [{"nucleus": "⁸⁷Sr", "count": 1, "role": "the defect's own", "place_Å": "-0.77 0.44 -0.16", "from_the_nearest_atom_with_the_most_spin_Å": 3.74, "neighbours": "6 O at 2.27 to 2.54 Å", "spin_on_each_atom": {"HSE06": 0.16, "DD-PBE0": 0.16, "r²SCAN": 0.157, "PBEsol": 0.155}, "spin_in_its_sphere_in_HSE06": {"s": 0.034, "p": 0.011, "d": 0.037, "f": 0.002}, "isotropic_a_MHz": {"HSE06": -61.2, "DD-PBE0": -61.7, "r²SCAN": -82.3, "PBEsol": -62.8}, "axial_b_MHz": {"HSE06": -6.79, "DD-PBE0": -6.82, "r²SCAN": -7.14, "PBEsol": -6.46}, "principal_values_in_HSE06_MHz": [-74.8, -54.6, -54.2], "axis_of_b_in_HSE06": "0.84 -0.52 0.18", "quadrupole_coupling_eQVzz/h_MHz": {"HSE06": 98.1, "DD-PBE0": 98.1, "r²SCAN": 102, "PBEsol": 95.8}, "η_in_HSE06": 0.83}, {"nucleus": "¹⁷⁷Hf", "count": 1, "role": "the one with the most spin in HSE06", "place_Å": "2.01 -2.02 -0.54", "neighbours": "6 O at 2.05 to 2.18 Å", "spin_on_each_atom": {"HSE06": 0.282, "DD-PBE0": 0.28, "r²SCAN": 0.282, "PBEsol": 0.267}, "spin_in_its_sphere_in_HSE06": {"s": 0.006, "p": 0.009, "d": 0.109}, "isotropic_a_MHz": {"HSE06": 225, "DD-PBE0": 225, "r²SCAN": 228, "PBEsol": 226}, "axial_b_MHz": {"HSE06": 14.3, "DD-PBE0": 14.4, "r²SCAN": 13.6, "PBEsol": 14.2}, "principal_values_in_HSE06_MHz": [253, 214, 207], "axis_of_b_in_HSE06": "-0.62 0.68 0.39"}, {"nucleus": "¹⁷⁷Hf", "count": 1, "place_Å": "1.56 0.24 2.17", "from_the_nearest_atom_with_the_most_spin_Å": 3.56, "neighbours": "6 O at 1.98 to 2.24 Å", "spin_on_each_atom": {"HSE06": 0.221, "DD-PBE0": 0.219, "r²SCAN": 0.22, "PBEsol": 0.216}, "spin_in_its_sphere_in_HSE06": {"s": 0.004, "p": 0.007, "d": 0.099}, "isotropic_a_MHz": {"HSE06": 130, "DD-PBE0": 130, "r²SCAN": 132, "PBEsol": 138}, "axial_b_MHz": {"HSE06": 11.8, "DD-PBE0": 12.0, "r²SCAN": 11.3, "PBEsol": 12.1}, "principal_values_in_HSE06_MHz": [153, 119, 117], "axis_of_b_in_HSE06": "0.50 0.26 0.83"}, {"nucleus": "¹⁷O", "count": 1, "place_Å": "3.01 -0.93 1.07", "from_the_nearest_atom_with_the_most_spin_Å": 2.18, "neighbours": "4 Hf at 2.17 to 2.28 Å", "spin_on_each_atom": {"HSE06": 0.09, "DD-PBE0": 0.09, "r²SCAN": 0.088, "PBEsol": 0.084}, "spin_in_its_sphere_in_HSE06": {"s": 0.003, "p": 0.022}, "isotropic_a_MHz": {"HSE06": -23.2, "DD-PBE0": -23.1, "r²SCAN": -26.9, "PBEsol": -19.9}, "core's_part_of_a_in_HSE06_MHz": 3.69, "axial_b_MHz": {"HSE06": -5.76, "DD-PBE0": -5.78, "r²SCAN": -6.07, "PBEsol": -5.15}, "principal_values_in_HSE06_MHz": [-34.7, -17.6, -17.2], "axis_of_b_in_HSE06": "0.85 -0.31 0.43", "quadrupole_coupling_eQVzz/h_MHz": {"HSE06": 0.64, "DD-PBE0": 0.65, "r²SCAN": 0.69, "PBEsol": 0.66}, "η_in_HSE06": 0.44}, {"nucleus": "¹⁷O", "count": 1, "place_Å": "3.01 -3.49 -1.74", "from_the_nearest_atom_with_the_most_spin_Å": 2.15, "neighbours": "4 Hf at 2.15 to 2.29 Å", "spin_on_each_atom": {"HSE06": 0.018, "DD-PBE0": 0.018, "r²SCAN": 0.018, "PBEsol": 0.019}, "spin_in_its_sphere_in_HSE06": {"s": 0.003, "p": 0.01}, "isotropic_a_MHz": {"HSE06": -23.9, "DD-PBE0": -23.9, "r²SCAN": -25.3, "PBEsol": -25.0}, "core's_part_of_a_in_HSE06_MHz": 1.4, "axial_b_MHz": {"HSE06": -2.25, "DD-PBE0": -2.28, "r²SCAN": -2.39, "PBEsol": -2.24}, "principal_values_in_HSE06_MHz": [-28.4, -21.7, -21.6], "axis_of_b_in_HSE06": "-0.37 0.69 0.62", "quadrupole_coupling_eQVzz/h_MHz": {"HSE06": -0.99, "DD-PBE0": -0.98, "r²SCAN": -0.96, "PBEsol": -0.97}, "η_in_HSE06": 0.44}, {"nucleus": "¹⁷⁷Hf", "count": 1, "place_Å": "3.74 -2.40 2.51", "from_the_nearest_atom_with_the_most_spin_Å": 3.52, "neighbours": "7 O at 2.03 to 2.25 Å", "spin_on_each_atom": {"HSE06": 0.006, "DD-PBE0": 0.006, "r²SCAN": 0.006, "PBEsol": 0.007}, "spin_in_its_sphere_in_HSE06": {"d": 0.004}, "isotropic_a_MHz": {"HSE06": 15.8, "DD-PBE0": 16.1, "r²SCAN": 15.8, "PBEsol": 19.1}, "axial_b_MHz": {"HSE06": 0.65, "DD-PBE0": 0.66, "r²SCAN": 0.66, "PBEsol": 0.72}, "principal_values_in_HSE06_MHz": [17.1, 15.4, 14.9], "axis_of_b_in_HSE06": "-0.11 0.72 -0.68"}, {"nucleus": "¹⁷O", "count": 1, "place_Å": "1.12 -1.18 -2.28", "from_the_nearest_atom_with_the_most_spin_Å": 2.13, "neighbours": "3 Hf at 2.06 to 2.13 Å", "spin_on_each_atom": {"HSE06": 0.037, "DD-PBE0": 0.038, "r²SCAN": 0.037, "PBEsol": 0.037}, "spin_in_its_sphere_in_HSE06": {"s": 0.001, "p": 0.01}, "isotropic_a_MHz": {"HSE06": -8.73, "DD-PBE0": -8.76, "r²SCAN": -10.6, "PBEsol": -8.24}, "core's_part_of_a_in_HSE06_MHz": 1.65, "axial_b_MHz": {"HSE06": -2.45, "DD-PBE0": -2.46, "r²SCAN": -2.7, "PBEsol": -2.1}, "principal_values_in_HSE06_MHz": [-13.6, -6.4, -6.17], "axis_of_b_in_HSE06": "-0.27 0.68 0.68", "quadrupole_coupling_eQVzz/h_MHz": {"HSE06": 0.81, "DD-PBE0": 0.81, "r²SCAN": 0.85, "PBEsol": 0.8}, "η_in_HSE06": 0.83}, {"nucleus": "¹⁷O", "count": 1, "place_Å": "0.36 -1.34 2.72", "from_the_nearest_atom_with_the_most_spin_Å": 3.72, "neighbours": "3 Hf at 2.05 to 2.16 Å", "spin_on_each_atom": {"HSE06": 0.041, "DD-PBE0": 0.041, "r²SCAN": 0.04, "PBEsol": 0.039}, "spin_in_its_sphere_in_HSE06": {"s": 0.001, "p": 0.005}, "isotropic_a_MHz": {"HSE06": -9.84, "DD-PBE0": -9.91, "r²SCAN": -11.6, "PBEsol": -9.18}, "core's_part_of_a_in_HSE06_MHz": 0.79, "axial_b_MHz": {"HSE06": -1.58, "DD-PBE0": -1.59, "r²SCAN": -1.92, "PBEsol": -1.31}, "principal_values_in_HSE06_MHz": [-13.0, -8.46, -8.07], "axis_of_b_in_HSE06": "0.12 0.10 0.99", "quadrupole_coupling_eQVzz/h_MHz": {"HSE06": 1.55, "DD-PBE0": 1.51, "r²SCAN": 1.38, "PBEsol": 1.28}, "η_in_HSE06": 0.51}], "agreement_between_methods": {"about": "Each is against HSE06. The overlap is 1 − Σ|s − s′|/Σ(|s| + |s′|) over all atoms, and is 1 where their spins are the same. The counts and the mean are over the shells above that have a principal value of 5 MHz or more in HSE06, and the mean is of the changes' sizes, in the principal value whose axis lies nearest to that of HSE06's largest. DD-PBE0 has nearly HSE06's share of exact exchange in this host, so their agreement is little test.", "DD-PBE0": {"overlap_of_the_atoms'_spins": 1.0, "shells_with_the_same_sign_of_a": "8 of 8", "same_strongest_shell": true, "mean_change_in_the_largest_principal_value_percent": 1}, "r²SCAN": {"overlap_of_the_atoms'_spins": 0.99, "shells_with_the_same_sign_of_a": "8 of 8", "same_strongest_shell": true, "mean_change_in_the_largest_principal_value_percent": 11}, "PBEsol": {"overlap_of_the_atoms'_spins": 0.97, "shells_with_the_same_sign_of_a": "8 of 8", "same_strongest_shell": true, "mean_change_in_the_largest_principal_value_percent": 8}}, "host_crystal": {"space_group": "P2_1/c", "primitive_cell_Å": ["5.1136 0.0000 -0.0068", "0.0000 5.1816 0.0000", "-0.8647 0.0000 5.2237"], "supercell_matrix": [[-1, 2, -1], [1, 2, 1], [2, -1, -1]], "nearest_image_Å": 12.4}, "run_times": ["a rough start in PBEsol or PBEsol+U, an HSE06 relaxation, and the couplings in HSE06 and then in the three other methods, in VASP (143 atoms): 7,642 s on 16 vCPUs (Intel Xeon)."]}